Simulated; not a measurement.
{"formula": "PbMgCdO4", "space_group": "Imma", "property": "spin–orbit splittings at the band edges", "method": {"name": "r²SCAN with spin–orbit coupling", "program": "dft", "known_error": "In our tests on 11 semiconductors with no atom heavier than tellurium, r²SCAN's split-off energies were typically 5% under the measured ones (in Carrier and Wei, arXiv:cond-mat/0403409), while its gaps are usually too narrow, and its spin splittings have had only one test against measurement (Sakano et al., arXiv:1205.3005)."}, "notes": ["The bands, and so the gap, were made self-consistent with spin–orbit coupling, with no atom moved.", "The crystal has an inversion, which with time reversal keeps every level twofold, so no band's spins are split.", "The remaining notes are on the crystal's structure and ground state.", "The gap of an oxide of Zn, Cd, In or tetravalent Sn in r²SCAN is often half the real one."], "values": {"r²SCAN_gap_without_the_coupling_eV": 1.24, "r²SCAN_gap_with_the_coupling_eV": 1.24, "valence_top_at": "Γ", "conduction_bottom_at": "Γ", "valence_spin_splitting_meV": 0, "valence_spin_splitting_coefficient_α_eV_Å": 0, "conduction_spin_splitting_meV": 0, "conduction_spin_splitting_coefficient_α_eV_Å": 0}, "structure": {"cell": {"a": 6.329, "b": 6.625, "c": 8.975}, "sites": [["Pb", "4a", 0, 0, 0], ["Mg", "4c", 0.25, 0.25, 0.25], ["Cd", "4e", 0, 0.25, 0.6416], ["O", "8h", 0, 0.0352, 0.2362], ["O", "8i", 0.2309, 0.25, 0.0129]], "relaxed_in": "r²SCAN", "starting_structure": "a calculated one from the Alexandria database"}, "ground_state": {"method": "r²SCAN", "program": "dft", "energy_above_hull_meV_per_atom": 2, "magnetic_order": "none"}, "notes_on_the_results": {"notes": ["Without the coupling, neither edge is a threefold level that lies clear of the other bands, so no split-off energy is given."]}, "run_times": {"this_property": ["r²SCAN+SOC single point with band energies (14 atoms, 48 k-points, with a search for the band edges over many further k-points): 11 s on 16 vCPUs (AMD EPYC)."]}}